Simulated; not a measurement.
{"formula": "Li6FeO4", "space_group": "P4_2/nmc", "property": "magnetic ordering temperature, exchange couplings and magnons", "method": {"name": "r²SCAN+U (U = 2.5 eV on Fe) fit to collinear orders' energies, with a classical Monte Carlo", "program": "The DFT code and UppASD 6.0.2", "known_error": "On oxides and fluorides with a U it was mostly too low, and came within a quarter of the measured ordering temperature for 7 of 9 in our first test but only 1 of 11 in a second, where it gave 0.1 to 2 times the measured one, and it was far too high for a ferromagnetic iodide."}, "notes": ["These values belong to the calculated collinear order, which may well not be the real one, and another order would have others.", "The couplings are from the energies of collinear orders, with the relaxed crystal held. 14 runs were made, in cells of up to 44 atoms. The k-meshes have 24 to 48 points.", "The model leaves out anisotropy, which can hold a collinear order against a small gain.", "The Curie–Weiss temperature is much rougher than an ordering temperature, and can have the wrong sign where couplings compete.", "A coupling's neighbours are the number of such pairs that an atom of its first site has, on average.", "With the same couplings, quantum spins S would have mean-field and Curie–Weiss temperatures (S + 1)/S times as large as these classical ones.", "With a U the couplings and magnons may still be too strong. Classical spins order too low, which can hide that in the temperature.", "The remaining notes are on the crystal's structure and ground state.", "In our tests on oxides, the gap in r²SCAN with a U missed measured ones by 0.5 eV on average, and was about as often too wide as too narrow.", "r²SCAN+U can choose the wrong magnetic order, or give one to a crystal that really has none."], "caution": "Some of these results are doubtful; see the notes after them.", "structure": {"origin_choice": 2, "cell": {"a": 6.584, "c": 4.585}, "sites": [["Li", "4d", 0.25, 0.25, 0.2003], ["Li", "8f", 0.5353, 0.4647, 0.25], ["Fe", "2a", 0.75, 0.25, 0.75], ["O", "8g", 0.25, 0.0173, 0.4605]], "relaxed_in": "r²SCAN+U (U = 2.5 eV on Fe)", "starting_structure": "a calculated one from the Materials Project"}, "values": {"curie_temperature_K": null, "mean_field_temperature_K": null, "curie_weiss_temperature_K": -1.5, "model_keeps_the_order": false, "magnon_bandwidth_meV": null, "mean_spins_with_what_they_induce_μB": {"Fe": 4.0}, "chief_couplings": [{"pair": "Fe–Fe", "distance_Å": 4.58, "neighbours": 2, "J_meV": -0.33}, {"pair": "Fe–Fe", "distance_Å": 5.19, "neighbours": 8, "J_meV": 0.06}, {"pair": "Fe–Fe", "distance_Å": 6.58, "neighbours": 4, "J_meV": -0.05}, {"pair": "Fe–Fe", "distance_Å": 8.02, "neighbours": 8, "J_meV": 0.0}, {"pair": "Fe–Fe", "distance_Å": 9.31, "neighbours": 4, "J_meV": 0.0}]}, "ground_state": {"method": "r²SCAN+U", "program": "dft", "energy_above_hull_meV_per_atom": 37, "magnetic_order": "ferromagnetic", "kind_of_order_is_decided_in_this_method": false}, "notes_on_the_results": {"notes": ["They are fitted to E = −Σ J e·e over pairs of unit vectors, so a positive J favours parallel spins. There are 5 couplings, out to 9.3 Å, which take in those of longer bonds. The fit has no separate term for 2 bonds within that reach, the shortest at 8.30 Å, so their couplings are either missing or taken in by others. The fit misses the energies by 0.00 meV per spin, where those energies span 1.1 meV per spin. One of the orders lies 0.62 meV per spin below the calculated order.", "All of one atom's couplings add up to: Fe −0.38 meV.", "Cooled in UppASD, the model ends in another collinear order, 0.62 meV per spin below this order. In that state the Fe–Fe pairs at 4.58 Å that are parallel in this order have a mean cosine of −1.00, and the Fe–Fe pairs at 5.19 Å that are parallel in this order have a mean cosine of 0.00.", "In a classical Monte Carlo (UppASD) the cooled state orders at 1.9 K, against 3.4 K in mean field. Since that state isn't the collinear order that was calculated, neither of its temperatures is given as a value.", "The remaining notes are on the crystal's structure and ground state.", "The lowest calculated mixture of competing phases rests on the fitted energy of Fe, with which that metal's compounds are usually off by 0.1 eV for each of its atoms, and seldom by over 0.3. Alloys and other metal-rich compounds of Fe are left out in r²SCAN+U, and one of them might lower the mixture.", "The magnetic order is undecided, since the lowest states are too close to rank with confidence.", "The gap depends on the order: in r²SCAN+U and on the same k-points, another state, with opposed spins and no net moment, has a gap that is 0.26 eV wider."]}, "run_times": {"this_property": ["r²SCAN+U single point, 10 runs (44 atoms, spin-polarised): from 6 s (24 k-points) to 27 s (36 k-points) on 16 vCPUs, summing to 2.9 min.", "r²SCAN+U single point, 4 runs (spin-polarised): from 23 s (22 atoms, 48 k-points) to 48 s (44 atoms, 24 k-points) on 4 vCPUs (Intel Xeon), summing to 2.4 min.", "UppASD, classical Heisenberg Monte Carlo temperature scan with the model's ground state (2 spins and 26 couplings per cell, supercells of some thousands of spins): 22 s on 16 vCPUs (Intel Xeon).", "Together these used 62 vCPU-minutes."]}}